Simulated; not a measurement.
{"formula": "La3GeSb", "space_group": "Cmcm", "property": "Mössbauer parameters", "of": {"nucleus": "121Sb"}, "method": {"name": "r²SCAN+rVV10", "program": "dft", "known_error": "In our tests its isomer shifts missed 16 measured ones by 0.5 mm/s on average, and its quadrupole couplings missed 83 measured ones of various elements, three of them Sb's, by 10% in the median."}, "notes": ["The parameters are for atoms at rest. Velocities are for the γ ray of 37.13 keV. The coupling is eQVzz, for the ground level's tabulated quadrupole moment Q of −543 mb (Stone, IAEA, INDC(NDS)-0833, 2021).", "The hyperfine field rests on the calculated magnetic order, leaves out its orbital and dipolar parts, and isn't given as a value. At Sb in Pd₂MnSb it was 15% too large (Phys. Rev. C 13, OSTI 7362589).", "The isomer shift is against InSb, from the density at the nucleus by a straight line that is fitted to the measured shifts of 16 sites. In our tests that line put InSb itself at +0.47 mm/s, and not at zero. How well it ranks similar crystals hasn't been tested.", "Spin–orbit coupling is left out, which can move the gradients at and beside Sb. In our tests it moved some heavy elements' by next to nothing, and Bi's in Bi₂Se₃ by over half.", "The gradients are those of the magnetic state, whose order, uneven filling of the orbitals or slight distortion can give a site a gradient or an asymmetry that the structure's symmetry forbids.", "The remaining notes are on the crystal's structure and ground state.", "r²SCAN+rVV10 can give a metal moments that are too large, or that the real one lacks, and can choose the wrong order."], "caution": "The crystal's structure or ground state is in some doubt; see the notes after the results.", "structure": {"cell": {"a": 4.542, "b": 12.329, "c": 11.524}, "sites": [["La", "4c", 0, 0.0566, 0.25], ["La", "8f", 0, 0.3494, 0.057], ["Ge", "4a", 0, 0, 0], ["Sb", "4c", 0, 0.7554, 0.25]], "relaxed_in": "r²SCAN+rVV10", "starting_structure": "a calculated one from the Alexandria database"}, "values": {"sites": {"Sb": {"isomer_shift_mm_per_s": 1.2, "quadrupole_coupling_mm_per_s": 3.44, "Vzz_1e21_V_per_m2": -7.84, "asymmetry": 0.52, "Vzz_axis": "along a", "contact_hyperfine_field_T": null}}}, "ground_state": {"method": "r²SCAN+rVV10", "program": "dft", "energy_above_hull_meV_per_atom": 80, "magnetic_order": "ferromagnetic", "kind_of_order_is_decided_in_this_method": false}, "notes_on_the_results": {"notes": ["At Sb the calculation gives a contact hyperfine field of +3.4 T, counted as positive along the crystal's net spin moment.", "By Löwdin's projections, Sb's valence shell holds 1.55 s and 3.84 p electrons, of which the p orbital along the axis of Vzz holds 1.31 electrons, and the two across it 1.27 each on average. These counts move charge from anions to cations, so they compare only between sites with like neighbours, and to about 0.03 electron. In our tests an imbalance of under 0.2 electron followed the gradient poorly. In a few test crystals an s electron was worth about −19 mm/s of shift, and a p electron +1.", "The remaining notes are on the crystal's structure and ground state.", "The magnetic order is undecided, since a rougher run with opposed spins, which are slight within the atomic spheres, ended near or below parallel spins and wasn't followed up."]}, "run_times": {"this_property": ["r²SCAN+rVV10 single point with electric field gradients, 2 runs (10 atoms, spin-polarised): 76 s (640 k-points) and 99 s (1,296 k-points) on 16 vCPUs (AMD EPYC).", "r²SCAN+rVV10 single point (10 atoms, 288 k-points, spin-polarised): 91 s on 16 vCPUs (AMD EPYC).", "Together these used 71 vCPU-minutes."]}}